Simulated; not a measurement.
{"formula": "LiCo(CO3)(PO4)", "space_group": "P2_1", "property": "refractive index and optical absorption", "method": {"name": "r²SCAN+U by independent particles, moved to HSE06's gap, without excitons, local fields, phonons or spin–orbit coupling", "program": "dft", "known_error": "We have no test on magnets, and in our tests on 54 other crystals with direct gaps over 1.2 eV, it missed the refractive index measured below the gap by 3% on average."}, "notes": ["In a magnet one shift for all transitions is crude, and those within an ion's own shell, which colour many such crystals, are missing.", "The onsets share the error of HSE06's gap. In our tests on 44 magnetic insulators of 3d metals, HSE06 missed the measured gap, mostly an edge of absorption, by 0.7 eV on average, and was usually too wide.", "The remaining notes are on the crystal's structure and ground state.", "In our tests on oxides, the gap in r²SCAN with a U missed measured ones by 0.5 eV on average, and was about as often too wide as too narrow.", "r²SCAN+U can choose the wrong magnetic order, or give one to a crystal that really has none."], "values": {"refractive_index_at_long_wavelengths": 2.02, "electronic_permittivity": 4.09, "refractive_index_at_589_nm": 2.22, "refractive_index_at_589_nm_by_polarisation": {"at 20° from a": 2.0, "along b": 2.29, "at 17° from c": 2.36}, "birefringence_at_long_wavelengths": 0.274, "birefringence_at_589_nm": 0.368, "abbe_number": null, "onset_of_direct_absorption_at_1_per_μm_eV": 2.76, "onset_above_band_gap_eV": 0.13, "onset_of_direct_absorption_at_10_per_μm_eV": 2.92, "direct_absorption_at_589_nm_per_μm": 0, "efficiency_of_an_ideal_solar_cell_0.5_μm_thick_by_direct_absorption_percent": 7.8}, "structure": {"cell": {"a": 4.917, "b": 6.012, "c": 8.452, "beta": 93.79}, "sites": [["Li", "2a", 0.2216, 0, 0.276], ["Co", "2a", 0.2069, 0.2502, 0.8325], ["C", "2a", 0.2806, 0.2496, 0.5643], ["P", "2a", 0.2814, 0.7553, 0.9269], ["O", "2a", 0.0412, 0.2547, 0.623], ["O", "2a", 0.1407, 0.7651, 0.0824], ["O", "2a", 0.1815, 0.5593, 0.8201], ["O", "2a", 0.2067, 0.9507, 0.8141], ["O", "2a", 0.3277, 0.2261, 0.4259], ["O", "2a", 0.4089, 0.2401, 0.035], ["O", "2a", 0.4692, 0.2661, 0.683]], "relaxed_in": "r²SCAN+U (U = 2.3 eV on Co)", "starting_structure": "a calculated one from the Materials Project"}, "ground_state": {"method": "r²SCAN+U", "program": "dft", "energy_above_hull_meV_per_atom": 109, "magnetic_order": "antiferromagnetic"}, "notes_on_the_results": {"notes": ["Every transition is moved up by 1.18 eV, which makes the least direct gap 2.68 eV, as in HSE06. The band gap in HSE06 is 2.63 eV, and without phonons nothing is absorbed between the two.", "The transition across r²SCAN+U's least direct gap is weak: its Kane energy 2|p|²/m is 0.01 eV, as a mean over polarisations. No transition at that point up to 3.0 eV higher has a mean Kane energy of 1 eV.", "Some polarisation reaches 1 per μm at 2.73 eV, and at 2.90 eV all of them do, a spread of 0.17 eV. The first polarisation lies nearly perpendicular to the ac plane and the last nearly perpendicular to the ab plane, 88° apart.", "Up to 10 eV, the mean ε₂, smoothed by 0.1 eV, has peaks of 5.6 at 3.4 eV, 2.0 at 6.3 eV and 3.1 at 9.3 eV.", "The mean index rises by 0.2598 from 656 to 486 nm, for an Abbe number of 4.7, which doesn't count, since the crystal absorbs at or near those wavelengths.", "Sunlight (AM1.5G) offers 4.7 mA/cm² above the band gap of 2.63 eV, of which a film 500 nm thick on a mirror, with no reflection at its front, absorbs 3.7. With only the radiative loss of a perfect absorber with that gap, a film's efficiency would be 7.8%."]}, "run_times": {"this_property": ["HSE06 single point with band energies (44 atoms, 20 k-points, bands at 9 k-points, spin-polarised): 3.8 min on 32 vCPUs (Intel Xeon).", "r²SCAN+U single point with independent-particle optics (44 atoms, 80 k-points, 277 bands, k·p interpolation between the k-points, spin-polarised): 12 min on 16 vCPUs (Intel Xeon).", "r²SCAN+U single point with independent-particle optics (44 atoms, 80 k-points, 1 k-point for the optics, 74 empty bands, spin-polarised): 10 min on 16 vCPUs (Intel Xeon).", "Together these used 8.2 vCPU-hours."]}}